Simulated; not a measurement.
{"material": "amorphous Al₂₉Si₂₇B₂₃Ca₂₁ oxide", "family": "silicate glasses and oxynitrides", "design": {"base": "Si", "second": "Al", "second_percent": 29, "third": "Ca", "third_percent": 21, "fourth": "B", "fourth_percent": 23, "nitrogen": 0}, "nominal_atomic_percent": {"Al": 11.46, "B": 9.09, "Ca": 8.3, "O": 60.47, "Si": 10.67}, "method": "One cell of this glass, which learned potentials quenched from the melt and DFT then relaxed. One cell's values scatter about the glass's. Springs kept the hot anions from pairing. So fast a quench leaves more disorder than a real glass has, and the composition may really crystallise or unmix. VASP then calculated the cells in r²SCAN+rVV10 at one k-point, without spin. A cell counts as relaxed if no force is over 0.15 eV/Å. A learned potential proposes how the ions follow a strain or a field, and directions in which it slides are pinned. That can leave one cell's modulus a fifth too high. The moduli are Voigt's averages, an upper bound. Neighbours are counted within 1.32 times the cation's usual distance to its three nearest anions, and their means are over the cations. The mean bond length averages each kind of bond's median. The formation energy is from the elements' crystals and molecules, whose runs had their own cutoff and k-meshes, with no correction. The electrons' responses are plain r²SCAN's. The spectrum is of independent electrons on a finer mesh, with the empty bands raised by HSE06's shift. Tauc's line is fitted where α is 30,000 to 200,000 per cm, and no gap is given where it ends well below the cells' lowest transitions. The index is at 633 nm, from ε∞ in a finite field, with that spectrum's dispersion.", "check_against_measurements": {"summary": "Against measurements on dense films and bulk glasses of oxides and oxynitrides, this method's mean error, and its root-mean-square error in a change, were: density 1% low and 5% (45 cases); Young's modulus 18% low and 21% (29 cases); index 1% high and 3% (34 cases); dielectric constant κ 3% low and 37% (76 cases); Tauc gap 13% low and 23% (31 cases, and 1 with no value). Over amorphous materials of all sorts, they were 1% high and 2% for 50 bond lengths, and 1% high and 13% for 53 coordination numbers. No formation energy or thermal conductivity was compared.", "properties": {"density": {"bar": "met", "least_change_taken_as_resolved": "12%"}, "Young's modulus": {"bar": "missed, with an error in a change of 21% (23% among films), against a bar of 11% and 64% for predicting no change", "least_change_taken_as_resolved": "26%"}, "refractive index": {"bar": "missed, with an error in a change of 4.1% among films, against a bar of 3.5% and 19% for predicting no change", "least_change_taken_as_resolved": "7%"}, "dielectric constant κ": {"bar": "missed, with an error in a change of 37% (45% among films), against a bar of 15% and 90% for predicting no change", "least_change_taken_as_resolved": "45%"}, "Tauc gap": {"bar": "missed, with an error in a change of 23%, against a bar of 9% and 39% for predicting no change", "least_change_taken_as_resolved": "26%"}, "mean bond length": {"bar": "missed, with an error in a change of 2.7% among films, against a bar of 2% and 22% for predicting no change", "least_change_taken_as_resolved": "4%"}, "mean coordination number": {"bar": "missed, with an error in a change of 13% (15% among films), against a bar of 10% and 69% for predicting no change", "least_change_taken_as_resolved": "17%"}}}, "atoms_in_the_cell": {"Al": 11, "B": 9, "Ca": 8, "O": 58, "Si": 10}, "density_g_per_cm3": 2.519, "youngs_modulus_gpa": 62.303, "mean_coordination": 4.184, "mean_bond_length_angstrom": 1.845, "formation_energy_ev_per_atom": -3.047, "static_dielectric_constant": 6.381, "refractive_index": 1.567, "tauc_gap_ev": 6.66, "bulk_modulus_gpa": 43.023, "shear_modulus_gpa": 24.75, "electronic_dielectric_constant": 2.422, "hse06_gap_between_levels_at_gamma_ev": 5.992, "failures": [], "structure_from_the_learned_potential": {"cubic_cell_side_angstrom": 10.848, "positions_angstrom": {"Al": [[0.797, 6.881, 2.588], [10.569, 2.887, 0.66], [3.18, 5.205, 3.743], [7.099, 10.044, 1.51], [9.562, 9.537, 9.648], [5.438, 6.949, 4.154], [2.414, 4.04, 1.75], [6.941, 3.056, 6.444], [6.808, 9.36, 7.854], [2.834, 6.748, 8.374], [0.218, 1.594, 8.492]], "B": [[5.319, 0.652, 6.42], [6.191, 2.622, 8.99], [5.089, 9.482, 2.858], [7.211, 0.386, 9.74], [3.722, 6.324, 6.337], [10.353, 4.913, 4.099], [7.898, 7.74, 0.669], [4.442, 8.625, 9.403], [9.654, 1.992, 6.248]], "Ca": [[4.74, 6.928, 0.922], [3.053, 9.082, 5.182], [1.361, 4.207, 6.486], [4.665, 1.749, 2.779], [2.654, 2.167, 10.258], [1.123, 1.914, 3.753], [6.089, 5.91, 7.951], [7.693, 4.406, 2.018]], "O": [[0.04, 6.889, 1.029], [3.867, 5.532, 7.618], [10.66, 8.363, 8.902], [5.027, 6.69, 5.822], [1.482, 10.452, 6.312], [10.14, 10.693, 10.822], [5.801, 3.331, 1.507], [6.819, 5.986, 3.616], [3.936, 0.256, 6.486], [5.635, 1.916, 6.014], [0.275, 10.828, 2.501], [6.514, 3.574, 8.089], [5.078, 8.686, 3.954], [5.77, 5.32, 10.535], [7.884, 8.069, 7.417], [1.482, 8.424, 3.125], [5.533, 8.406, 8.635], [3.607, 7.573, 9.727], [2.889, 5.564, 5.391], [2.067, 9.817, 0.91], [2.957, 7.548, 6.808], [6.857, 0.253, 0.159], [4.193, 9.843, 10.001], [10.458, 2.617, 7.188], [2.0, 5.6, 2.41], [9.532, 1.826, 1.569], [9.757, 4.426, 0.904], [8.673, 8.412, 10.69], [7.126, 4.765, 5.95], [1.274, 6.054, 8.63], [8.649, 10.217, 2.188], [5.11, 2.784, 9.829], [3.811, 0.923, 0.872], [4.364, 6.236, 3.014], [6.951, 1.492, 8.97], [2.656, 10.757, 3.454], [10.081, 6.558, 7.118], [0.34, 3.933, 4.471], [9.717, 5.951, 9.639], [10.194, 0.844, 5.605], [5.9, 10.568, 2.74], [8.248, 6.423, 0.992], [10.679, 6.192, 3.841], [4.336, 9.152, 1.716], [10.02, 9.042, 6.081], [6.757, 8.285, 1.226], [8.946, 4.612, 4.033], [10.361, 10.846, 8.088], [3.255, 3.511, 3.216], [3.484, 4.138, 0.373], [0.297, 2.494, 9.924], [6.196, 10.534, 6.755], [7.873, 10.225, 9.017], [2.204, 2.192, 5.736], [8.415, 2.336, 5.97], [1.275, 2.812, 1.465], [8.463, 7.028, 5.188], [2.01, 1.346, 8.205]], "Si": [[10.687, 10.432, 6.53], [2.457, 0.95, 6.677], [5.117, 3.941, 0.177], [7.865, 5.593, 4.777], [9.139, 7.718, 6.466], [3.618, 10.215, 0.639], [10.68, 6.788, 8.636], [1.635, 9.923, 2.5], [9.811, 0.221, 1.509], [9.744, 5.979, 0.405]]}}, "structure_relaxed_by_dft": {"cubic_cell_side_angstrom": 10.823, "positions_angstrom": {"Al": [[0.805, 6.872, 2.567], [10.536, 2.893, 0.667], [3.129, 5.189, 3.778], [7.07, 10.055, 1.481], [9.565, 9.542, 9.588], [5.406, 6.946, 4.142], [2.404, 3.999, 1.785], [6.887, 3.059, 6.394], [6.82, 9.353, 7.824], [2.852, 6.723, 8.404], [0.21, 1.589, 8.489]], "B": [[5.304, 0.644, 6.378], [6.201, 2.669, 8.968], [5.07, 9.448, 2.844], [7.247, 0.44, 9.688], [3.698, 6.318, 6.355], [10.305, 4.902, 4.048], [7.888, 7.763, 0.634], [4.47, 8.603, 9.397], [9.612, 1.992, 6.236]], "Ca": [[4.755, 6.864, 0.956], [3.005, 9.021, 5.167], [1.305, 4.203, 6.481], [4.596, 1.673, 2.953], [2.64, 2.125, 10.268], [1.064, 1.907, 3.763], [6.121, 5.953, 7.764], [7.574, 4.439, 1.871]], "O": [[0.092, 6.895, 0.987], [3.889, 5.526, 7.629], [10.658, 8.358, 8.849], [5.004, 6.686, 5.811], [1.473, 10.421, 6.288], [10.145, 10.675, 10.781], [5.759, 3.124, 1.652], [6.779, 6.018, 3.54], [3.921, 0.249, 6.465], [5.603, 1.906, 5.932], [0.273, 10.806, 2.501], [6.441, 3.615, 8.027], [5.043, 8.671, 3.954], [5.929, 5.168, 0.036], [7.867, 8.038, 7.367], [1.486, 8.407, 3.131], [5.556, 8.398, 8.615], [3.666, 7.522, 9.75], [2.838, 5.576, 5.423], [2.057, 9.792, 0.905], [2.957, 7.555, 6.851], [6.881, 0.292, 0.127], [4.18, 9.825, 9.968], [10.426, 2.605, 7.18], [1.975, 5.564, 2.415], [9.499, 1.824, 1.558], [9.742, 4.438, 0.893], [8.638, 8.418, 10.59], [7.08, 4.746, 5.846], [1.285, 6.029, 8.626], [8.627, 10.182, 2.156], [5.141, 2.78, 9.845], [3.807, 0.912, 0.914], [4.302, 6.225, 3.046], [7.025, 1.578, 8.94], [2.664, 10.737, 3.452], [10.079, 6.537, 7.077], [0.293, 3.921, 4.48], [9.687, 5.955, 9.599], [10.16, 0.848, 5.572], [5.878, 10.536, 2.724], [8.279, 6.468, 1.002], [10.646, 6.184, 3.804], [4.319, 9.103, 1.704], [9.99, 9.019, 6.029], [6.733, 8.295, 1.186], [8.899, 4.606, 3.914], [10.332, 10.819, 8.058], [3.21, 3.493, 3.271], [3.505, 4.08, 0.433], [0.293, 2.508, 9.906], [6.188, 10.513, 6.724], [7.888, 10.244, 8.947], [2.178, 2.189, 5.728], [8.37, 2.335, 5.973], [1.261, 2.78, 1.48], [8.446, 6.986, 5.144], [2.0, 1.333, 8.197]], "Si": [[10.652, 10.407, 6.495], [2.447, 0.943, 6.665], [5.131, 3.8, 0.331], [7.83, 5.575, 4.675], [9.125, 7.686, 6.414], [3.616, 10.184, 0.64], [10.671, 6.778, 8.602], [1.634, 9.905, 2.498], [9.791, 0.223, 1.494], [9.747, 5.989, 0.395]]}}, "run_times": ["melt and quench on the learned potential PET-MAD-S 1.6 (with VASP's single points, to correct its pressure), 6 runs (96 to 99 atoms): 4,585 to 6,387 s each on 4 vCPUs (AMD EPYC, Intel Xeon).", "r²SCAN+rVV10 relaxation in VASP, 6 runs (96 to 99 atoms): 367 to 2,418 s each on 16 vCPUs (AMD EPYC).", "r²SCAN response to a field in VASP, 4 runs (96 to 99 atoms): 1,032 to 2,149 s each on 16 vCPUs (AMD EPYC).", "r²SCAN+rVV10 force constants in VASP, 4 runs (96 to 99 atoms): 614 to 734 s each on 16 vCPUs (AMD EPYC, Intel Xeon).", "r²SCAN+rVV10 elastic constants in VASP, 6 runs (96 to 99 atoms): 733 to 1,232 s each on 16 vCPUs (AMD EPYC, Intel Xeon).", "HSE06 levels in VASP, 4 runs (96 to 99 atoms): 104 to 177 s each on 16 vCPUs (AMD EPYC, Intel Xeon).", "r²SCAN optical spectrum in VASP, 4 runs (96 to 99 atoms): 428 to 690 s each on 16 vCPUs (AMD EPYC, Intel Xeon).", "r²SCAN response to a field in VASP (again, by damped steps, as the Born charges had missed their sum rule) (96 atoms): 2,005 s on 16 vCPUs (AMD EPYC)."]}